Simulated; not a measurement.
{"series": "A molecule breaks one of a surface atom's bonds (the etchant: HF; the surface: β-Si₃N₄(0001) with 6.0 NH₂ and 6.0 NH per nm²; the site: 1; the bond: to *NH (a back bond); the atom's end groups: F; the atom's bonds to the solid: 3; the reacting element: Zr)", "what_changes": "the proton's relay", "about": "These values are gathered from the members' own records, and the series may have further members that aren't given here. A pair of members is compared in the methods that have both. The methods disagree on it if two put it in opposite orders, each by more than any stated margin, and it's otherwise too close to tell if one is within that margin. Signs are counted likewise. A percentage is null where the mean size is within the margin. Agreement between methods doesn't show that they're right.", "quantities": [{"quantity": "the barrier from the lowest earlier minimum on the surface to the saddle, in eV", "methods_and_checks": ["Plane-wave PAW DFT on slabs in VASP 6.6.1, with no zero-point terms. A learned potential proposed the structures, r²SCAN+rVV10 converged them, and any other method is a single point on those. Where 17 saddles from the same search were set against experiments, mostly for small molecules on silicon and metals, r²SCAN+rVV10's energy from the gas was off by 0.38 eV on average (70% of their mean size), and too low in 16. Against seven measured activation energies of eliminations from silanes, halodisilanes and germanes in the gas, r²SCAN+rVV10 with zero-point terms was off by 0.18 eV on average (8%), and missed our mark on the changes between like reactions (0.28 eV off, or about 100% of their mean size). On those molecules ωB97M-V (7%) and CCSD(T) (5%) met our marks. The highest step of one atom's removal didn't predict the measured activation energies of eight whole etches of Si and SiO₂, and missed our mark. Three of those, all by halogens or their atoms, had a stage for which no path to a stable product was found, and the other five were off by 0.8 eV on average (about 80%). These checks, and any counts of repeated searches, are from calculations in our DFT code, another code. The quickest 26 of 28 steps that were searched afresh in both codes had the same sort of outcome, though in one a search found only a part of the path. Their r²SCAN+rVV10 barriers and other energies differed by a mean 0.018 eV (under 2%), and by at most 0.05 eV but for two reaction energies (0.13 and 0.28 eV), whose searches probably found different products. The other 2 weren't compared. RPBE has no dispersion term, so can put a state that dispersion binds, as it does a large adsorbed molecule, far too high. The methods' agreement is therefore also counted without it. A value “on a cluster” is a hybrid's on the slab, corrected to the named method on a cluster that is cut from it, and so isn't independent of that hybrid's."], "members": [{"member": "H₂O", "note": "Its own record lists a doubt. The bond may stay as a dative one, so this is an addition across it. In its adsorbed complex a proton is shared or has passed to a base.", "r²SCAN+rVV10": 0.51, "HSE06-D3(BJ)": 0.57, "rev-vdW-DF2": 0.6, "RPBE": 0.87, "ωB97M-V on a cluster": 0.51}, {"member": "none", "note": "Its own record lists a doubt. The bond may stay as a dative one, so this is an addition across it.", "r²SCAN+rVV10": 0.61, "HSE06-D3(BJ)": 0.65, "rev-vdW-DF2": 0.68, "RPBE": 0.7, "ωB97M-V on a cluster": 0.61}], "agreement": {"margin": 0.03, "all methods but RPBE and ωB97M-V on a cluster": {"on_each_member's_sign": {"agree": 2, "disagree": 0}, "on_each_pair's_order": {"agree": 1, "disagree": 0}}, "all methods": {"on_each_member's_sign": {"agree": 2, "disagree": 0}, "on_each_pair's_order": {"agree": 0, "disagree": 1}}, "HSE06-D3(BJ) against r²SCAN+rVV10": {"on_each_member's_sign": {"agree": 2, "disagree": 0}, "on_each_pair's_order": {"agree": 1, "disagree": 0}, "mean_difference": 0.05, "mean_absolute_difference_as_percent_of_the_mean_size": 8.9, "mean_absolute_difference_in_changes_between_members_as_percent_of_their_mean_size": 20.0}, "rev-vdW-DF2 against r²SCAN+rVV10": {"on_each_member's_sign": {"agree": 2, "disagree": 0}, "on_each_pair's_order": {"agree": 1, "disagree": 0}, "mean_difference": 0.08, "mean_absolute_difference_as_percent_of_the_mean_size": 14.3, "mean_absolute_difference_in_changes_between_members_as_percent_of_their_mean_size": 20.0}, "RPBE against r²SCAN+rVV10": {"on_each_member's_sign": {"agree": 2, "disagree": 0}, "on_each_pair's_order": {"agree": 0, "disagree": 1}, "mean_difference": 0.225, "mean_absolute_difference_as_percent_of_the_mean_size": 40.2, "mean_absolute_difference_in_changes_between_members_as_percent_of_their_mean_size": 270.0}, "ωB97M-V on a cluster against r²SCAN+rVV10": {"on_each_member's_sign": {"agree": 2, "disagree": 0}, "on_each_pair's_order": {"agree": 1, "disagree": 0}, "mean_difference": 0.0, "mean_absolute_difference_as_percent_of_the_mean_size": 0.0, "mean_absolute_difference_in_changes_between_members_as_percent_of_their_mean_size": 0.0}}}, {"quantity": "the largest rise on the whole way from the reactants to the products, any desorption included, in eV", "methods_and_checks": ["Plane-wave PAW DFT on slabs in VASP 6.6.1, with no zero-point terms. A learned potential proposed the structures, r²SCAN+rVV10 converged them, and any other method is a single point on those. Where 17 saddles from the same search were set against experiments, mostly for small molecules on silicon and metals, r²SCAN+rVV10's energy from the gas was off by 0.38 eV on average (70% of their mean size), and too low in 16. Against seven measured activation energies of eliminations from silanes, halodisilanes and germanes in the gas, r²SCAN+rVV10 with zero-point terms was off by 0.18 eV on average (8%), and missed our mark on the changes between like reactions (0.28 eV off, or about 100% of their mean size). On those molecules ωB97M-V (7%) and CCSD(T) (5%) met our marks. The highest step of one atom's removal didn't predict the measured activation energies of eight whole etches of Si and SiO₂, and missed our mark. Three of those, all by halogens or their atoms, had a stage for which no path to a stable product was found, and the other five were off by 0.8 eV on average (about 80%). These checks, and any counts of repeated searches, are from calculations in our DFT code, another code. The quickest 26 of 28 steps that were searched afresh in both codes had the same sort of outcome, though in one a search found only a part of the path. Their r²SCAN+rVV10 barriers and other energies differed by a mean 0.018 eV (under 2%), and by at most 0.05 eV but for two reaction energies (0.13 and 0.28 eV), whose searches probably found different products. The other 2 weren't compared. RPBE has no dispersion term, so can put a state that dispersion binds, as it does a large adsorbed molecule, far too high. The methods' agreement is therefore also counted without it. A value “on a cluster” is a hybrid's on the slab, corrected to the named method on a cluster that is cut from it, and so isn't independent of that hybrid's."], "members": [{"member": "H₂O", "note": "Its own record lists a doubt. The bond may stay as a dative one, so this is an addition across it. In its adsorbed complex a proton is shared or has passed to a base.", "r²SCAN+rVV10": 0.51, "HSE06-D3(BJ)": 0.57, "rev-vdW-DF2": 0.6, "RPBE": 0.87, "ωB97M-V on a cluster": 0.51}, {"member": "none", "note": "Its own record lists a doubt. The bond may stay as a dative one, so this is an addition across it.", "r²SCAN+rVV10": 0.61, "HSE06-D3(BJ)": 0.65, "rev-vdW-DF2": 0.68, "RPBE": 0.7, "ωB97M-V on a cluster": 0.61}], "agreement": {"margin": 0.03, "all methods but RPBE and ωB97M-V on a cluster": {"on_each_member's_sign": {"agree": 2, "disagree": 0}, "on_each_pair's_order": {"agree": 1, "disagree": 0}}, "all methods": {"on_each_member's_sign": {"agree": 2, "disagree": 0}, "on_each_pair's_order": {"agree": 0, "disagree": 1}}, "HSE06-D3(BJ) against r²SCAN+rVV10": {"on_each_member's_sign": {"agree": 2, "disagree": 0}, "on_each_pair's_order": {"agree": 1, "disagree": 0}, "mean_difference": 0.05, "mean_absolute_difference_as_percent_of_the_mean_size": 8.9, "mean_absolute_difference_in_changes_between_members_as_percent_of_their_mean_size": 20.0}, "rev-vdW-DF2 against r²SCAN+rVV10": {"on_each_member's_sign": {"agree": 2, "disagree": 0}, "on_each_pair's_order": {"agree": 1, "disagree": 0}, "mean_difference": 0.08, "mean_absolute_difference_as_percent_of_the_mean_size": 14.3, "mean_absolute_difference_in_changes_between_members_as_percent_of_their_mean_size": 20.0}, "RPBE against r²SCAN+rVV10": {"on_each_member's_sign": {"agree": 2, "disagree": 0}, "on_each_pair's_order": {"agree": 0, "disagree": 1}, "mean_difference": 0.225, "mean_absolute_difference_as_percent_of_the_mean_size": 40.2, "mean_absolute_difference_in_changes_between_members_as_percent_of_their_mean_size": 270.0}, "ωB97M-V on a cluster against r²SCAN+rVV10": {"on_each_member's_sign": {"agree": 2, "disagree": 0}, "on_each_pair's_order": {"agree": 1, "disagree": 0}, "mean_difference": 0.0, "mean_absolute_difference_as_percent_of_the_mean_size": 0.0, "mean_absolute_difference_in_changes_between_members_as_percent_of_their_mean_size": 0.0}}}, {"quantity": "the saddle's energy from the gas, in eV", "methods_and_checks": ["Plane-wave PAW DFT on slabs in VASP 6.6.1, with no zero-point terms. A learned potential proposed the structures, r²SCAN+rVV10 converged them, and any other method is a single point on those. Where 17 saddles from the same search were set against experiments, mostly for small molecules on silicon and metals, r²SCAN+rVV10's energy from the gas was off by 0.38 eV on average (70% of their mean size), and too low in 16. Against seven measured activation energies of eliminations from silanes, halodisilanes and germanes in the gas, r²SCAN+rVV10 with zero-point terms was off by 0.18 eV on average (8%), and missed our mark on the changes between like reactions (0.28 eV off, or about 100% of their mean size). On those molecules ωB97M-V (7%) and CCSD(T) (5%) met our marks. The highest step of one atom's removal didn't predict the measured activation energies of eight whole etches of Si and SiO₂, and missed our mark. Three of those, all by halogens or their atoms, had a stage for which no path to a stable product was found, and the other five were off by 0.8 eV on average (about 80%). These checks, and any counts of repeated searches, are from calculations in our DFT code, another code. The quickest 26 of 28 steps that were searched afresh in both codes had the same sort of outcome, though in one a search found only a part of the path. Their r²SCAN+rVV10 barriers and other energies differed by a mean 0.018 eV (under 2%), and by at most 0.05 eV but for two reaction energies (0.13 and 0.28 eV), whose searches probably found different products. The other 2 weren't compared. RPBE has no dispersion term, so can put a state that dispersion binds, as it does a large adsorbed molecule, far too high. The methods' agreement is therefore also counted without it. A value “on a cluster” is a hybrid's on the slab, corrected to the named method on a cluster that is cut from it, and so isn't independent of that hybrid's."], "members": [{"member": "H₂O", "note": "Its own record lists a doubt. The bond may stay as a dative one, so this is an addition across it. In its adsorbed complex a proton is shared or has passed to a base.", "r²SCAN+rVV10": -0.99, "HSE06-D3(BJ)": -0.76, "rev-vdW-DF2": -0.8, "RPBE": 0.15, "ωB97M-V on a cluster": -0.72}, {"member": "none", "note": "Its own record lists a doubt. The bond may stay as a dative one, so this is an addition across it.", "r²SCAN+rVV10": -0.2, "HSE06-D3(BJ)": -0.05, "rev-vdW-DF2": -0.06, "RPBE": 0.28, "ωB97M-V on a cluster": -0.09}], "agreement": {"margin": 0.03, "all methods but RPBE and ωB97M-V on a cluster": {"on_each_member's_sign": {"agree": 2, "disagree": 0}, "on_each_pair's_order": {"agree": 1, "disagree": 0}}, "all methods": {"on_each_member's_sign": {"agree": 0, "disagree": 2}, "on_each_pair's_order": {"agree": 1, "disagree": 0}}, "HSE06-D3(BJ) against r²SCAN+rVV10": {"on_each_member's_sign": {"agree": 2, "disagree": 0}, "on_each_pair's_order": {"agree": 1, "disagree": 0}, "mean_difference": 0.19, "mean_absolute_difference_as_percent_of_the_mean_size": 31.9, "mean_absolute_difference_in_changes_between_members_as_percent_of_their_mean_size": 10.1}, "rev-vdW-DF2 against r²SCAN+rVV10": {"on_each_member's_sign": {"agree": 2, "disagree": 0}, "on_each_pair's_order": {"agree": 1, "disagree": 0}, "mean_difference": 0.165, "mean_absolute_difference_as_percent_of_the_mean_size": 27.7, "mean_absolute_difference_in_changes_between_members_as_percent_of_their_mean_size": 6.3}, "RPBE against r²SCAN+rVV10": {"on_each_member's_sign": {"agree": 0, "disagree": 2}, "on_each_pair's_order": {"agree": 1, "disagree": 0}, "mean_difference": 0.81, "mean_absolute_difference_as_percent_of_the_mean_size": 136.1, "mean_absolute_difference_in_changes_between_members_as_percent_of_their_mean_size": 83.5}, "ωB97M-V on a cluster against r²SCAN+rVV10": {"on_each_member's_sign": {"agree": 2, "disagree": 0}, "on_each_pair's_order": {"agree": 1, "disagree": 0}, "mean_difference": 0.19, "mean_absolute_difference_as_percent_of_the_mean_size": 31.9, "mean_absolute_difference_in_changes_between_members_as_percent_of_their_mean_size": 20.3}}}, {"quantity": "the adsorption energy, in eV", "methods_and_checks": ["Plane-wave PAW DFT on slabs in VASP 6.6.1, with no zero-point terms. A learned potential proposed the structures, r²SCAN+rVV10 converged them, and any other method is a single point on those. Where 17 saddles from the same search were set against experiments, mostly for small molecules on silicon and metals, r²SCAN+rVV10's energy from the gas was off by 0.38 eV on average (70% of their mean size), and too low in 16. Against seven measured activation energies of eliminations from silanes, halodisilanes and germanes in the gas, r²SCAN+rVV10 with zero-point terms was off by 0.18 eV on average (8%), and missed our mark on the changes between like reactions (0.28 eV off, or about 100% of their mean size). On those molecules ωB97M-V (7%) and CCSD(T) (5%) met our marks. The highest step of one atom's removal didn't predict the measured activation energies of eight whole etches of Si and SiO₂, and missed our mark. Three of those, all by halogens or their atoms, had a stage for which no path to a stable product was found, and the other five were off by 0.8 eV on average (about 80%). These checks, and any counts of repeated searches, are from calculations in our DFT code, another code. The quickest 26 of 28 steps that were searched afresh in both codes had the same sort of outcome, though in one a search found only a part of the path. Their r²SCAN+rVV10 barriers and other energies differed by a mean 0.018 eV (under 2%), and by at most 0.05 eV but for two reaction energies (0.13 and 0.28 eV), whose searches probably found different products. The other 2 weren't compared. RPBE has no dispersion term, so can put a state that dispersion binds, as it does a large adsorbed molecule, far too high. The methods' agreement is therefore also counted without it. A value “on a cluster” is a hybrid's on the slab, corrected to the named method on a cluster that is cut from it, and so isn't independent of that hybrid's."], "members": [{"member": "H₂O", "note": "Its own record lists a doubt. The bond may stay as a dative one, so this is an addition across it. In its adsorbed complex a proton is shared or has passed to a base.", "r²SCAN+rVV10": -1.5, "HSE06-D3(BJ)": -1.33, "rev-vdW-DF2": -1.4, "RPBE": -0.72, "ωB97M-V on a cluster": -1.2}, {"member": "none", "note": "Its own record lists a doubt. The bond may stay as a dative one, so this is an addition across it.", "r²SCAN+rVV10": -0.81, "HSE06-D3(BJ)": -0.69, "rev-vdW-DF2": -0.74, "RPBE": -0.41, "ωB97M-V on a cluster": -0.66}], "agreement": {"margin": 0.03, "all methods but RPBE and ωB97M-V on a cluster": {"on_each_member's_sign": {"agree": 2, "disagree": 0}, "on_each_pair's_order": {"agree": 1, "disagree": 0}}, "all methods": {"on_each_member's_sign": {"agree": 2, "disagree": 0}, "on_each_pair's_order": {"agree": 1, "disagree": 0}}, "HSE06-D3(BJ) against r²SCAN+rVV10": {"on_each_member's_sign": {"agree": 2, "disagree": 0}, "on_each_pair's_order": {"agree": 1, "disagree": 0}, "mean_difference": 0.145, "mean_absolute_difference_as_percent_of_the_mean_size": 12.6, "mean_absolute_difference_in_changes_between_members_as_percent_of_their_mean_size": 7.2}, "rev-vdW-DF2 against r²SCAN+rVV10": {"on_each_member's_sign": {"agree": 2, "disagree": 0}, "on_each_pair's_order": {"agree": 1, "disagree": 0}, "mean_difference": 0.085, "mean_absolute_difference_as_percent_of_the_mean_size": 7.4, "mean_absolute_difference_in_changes_between_members_as_percent_of_their_mean_size": 4.3}, "RPBE against r²SCAN+rVV10": {"on_each_member's_sign": {"agree": 2, "disagree": 0}, "on_each_pair's_order": {"agree": 1, "disagree": 0}, "mean_difference": 0.59, "mean_absolute_difference_as_percent_of_the_mean_size": 51.1, "mean_absolute_difference_in_changes_between_members_as_percent_of_their_mean_size": 55.1}, "ωB97M-V on a cluster against r²SCAN+rVV10": {"on_each_member's_sign": {"agree": 2, "disagree": 0}, "on_each_pair's_order": {"agree": 1, "disagree": 0}, "mean_difference": 0.225, "mean_absolute_difference_as_percent_of_the_mean_size": 19.5, "mean_absolute_difference_in_changes_between_members_as_percent_of_their_mean_size": 21.7}}}, {"quantity": "the reaction energy, in eV", "methods_and_checks": ["Plane-wave PAW DFT on slabs in VASP 6.6.1, with no zero-point terms. A learned potential proposed the structures, r²SCAN+rVV10 converged them, and any other method is a single point on those. Where 17 saddles from the same search were set against experiments, mostly for small molecules on silicon and metals, r²SCAN+rVV10's energy from the gas was off by 0.38 eV on average (70% of their mean size), and too low in 16. Against seven measured activation energies of eliminations from silanes, halodisilanes and germanes in the gas, r²SCAN+rVV10 with zero-point terms was off by 0.18 eV on average (8%), and missed our mark on the changes between like reactions (0.28 eV off, or about 100% of their mean size). On those molecules ωB97M-V (7%) and CCSD(T) (5%) met our marks. The highest step of one atom's removal didn't predict the measured activation energies of eight whole etches of Si and SiO₂, and missed our mark. Three of those, all by halogens or their atoms, had a stage for which no path to a stable product was found, and the other five were off by 0.8 eV on average (about 80%). These checks, and any counts of repeated searches, are from calculations in our DFT code, another code. The quickest 26 of 28 steps that were searched afresh in both codes had the same sort of outcome, though in one a search found only a part of the path. Their r²SCAN+rVV10 barriers and other energies differed by a mean 0.018 eV (under 2%), and by at most 0.05 eV but for two reaction energies (0.13 and 0.28 eV), whose searches probably found different products. The other 2 weren't compared. RPBE has no dispersion term, so can put a state that dispersion binds, as it does a large adsorbed molecule, far too high. The methods' agreement is therefore also counted without it. A value “on a cluster” is a hybrid's on the slab, corrected to the named method on a cluster that is cut from it, and so isn't independent of that hybrid's. A relay comes back unchanged, so it can't change this energy. Any differences here only show which forms of the surface and the product each case's search found."], "members": [{"member": "H₂O", "note": "Its own record lists a doubt. The bond may stay as a dative one, so this is an addition across it. In its adsorbed complex a proton is shared or has passed to a base.", "r²SCAN+rVV10": -1.77, "HSE06-D3(BJ)": -1.57, "rev-vdW-DF2": -1.57, "RPBE": -1.06, "ωB97M-V on a cluster": -1.7}, {"member": "none", "note": "Its own record lists a doubt. The bond may stay as a dative one, so this is an addition across it.", "r²SCAN+rVV10": -1.77, "HSE06-D3(BJ)": -1.58, "rev-vdW-DF2": -1.57, "RPBE": -1.05, "ωB97M-V on a cluster": -1.7}], "agreement": {"margin": 0.03, "all methods but RPBE and ωB97M-V on a cluster": {"on_each_member's_sign": {"agree": 2, "disagree": 0}, "on_each_pair's_order": {"agree": 0, "disagree": 0, "too_close_to_tell": 1}}, "all methods": {"on_each_member's_sign": {"agree": 2, "disagree": 0}, "on_each_pair's_order": {"agree": 0, "disagree": 0, "too_close_to_tell": 1}}, "HSE06-D3(BJ) against r²SCAN+rVV10": {"on_each_member's_sign": {"agree": 2, "disagree": 0}, "on_each_pair's_order": {"agree": 0, "disagree": 0, "too_close_to_tell": 1}, "mean_difference": 0.195, "mean_absolute_difference_as_percent_of_the_mean_size": 11.0, "mean_absolute_difference_in_changes_between_members_as_percent_of_their_mean_size": null}, "rev-vdW-DF2 against r²SCAN+rVV10": {"on_each_member's_sign": {"agree": 2, "disagree": 0}, "on_each_pair's_order": {"agree": 0, "disagree": 0, "too_close_to_tell": 1}, "mean_difference": 0.2, "mean_absolute_difference_as_percent_of_the_mean_size": 11.3, "mean_absolute_difference_in_changes_between_members_as_percent_of_their_mean_size": null}, "RPBE against r²SCAN+rVV10": {"on_each_member's_sign": {"agree": 2, "disagree": 0}, "on_each_pair's_order": {"agree": 0, "disagree": 0, "too_close_to_tell": 1}, "mean_difference": 0.715, "mean_absolute_difference_as_percent_of_the_mean_size": 40.4, "mean_absolute_difference_in_changes_between_members_as_percent_of_their_mean_size": null}, "ωB97M-V on a cluster against r²SCAN+rVV10": {"on_each_member's_sign": {"agree": 2, "disagree": 0}, "on_each_pair's_order": {"agree": 0, "disagree": 0, "too_close_to_tell": 1}, "mean_difference": 0.07, "mean_absolute_difference_as_percent_of_the_mean_size": 4.0, "mean_absolute_difference_in_changes_between_members_as_percent_of_their_mean_size": null}}}]}